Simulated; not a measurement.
{"material": "amorphous La₅₃Al₂₉Sr₁₈ oxynitride with 16% N", "nominal_atomic_percent": {"Al": 12.58, "La": 22.99, "N": 9.06, "O": 47.57, "Sr": 7.81}, "how_its_cells_were_made": "The learned potential PET-MAD-S 1.6 cooled 6 melts of about 100 atoms (starting temperature 3700 to 4400 K) at 82 to 96 K/ps, with its pressure corrected to DFT's, to 45% of their starting temperature, and then to 300 K in a few ps. VASP, in r²SCAN+rVV10 without spin, then relaxed each glass's atoms and volume at 0 K. Springs kept the hot anions from pairing. So fast a quench leaves more disorder than a real glass has, and the composition may really crystallise or unmix.", "cell": "Number 1 of 6. One cell's values scatter about the glass's.", "atoms_in_the_cell": {"Al": 12, "La": 23, "N": 9, "O": 47, "Sr": 8}, "structure": {"method": "A learned potential's quench, last relaxed in r²SCAN+rVV10 by our DFT code.", "cubic_cell_side_angstrom": 11.731, "positions_angstrom": {"Al": [[7.75, 1.9, 10.56], [0.66, 1.42, 3.98], [9.25, 7.85, 8.93], [10.4, 3.32, 4.94], [2.78, 8.02, 6.3], [2.81, 0.54, 8.02], [4.22, 10.03, 1.13], [2.46, 11.33, 5.66], [3.81, 0.93, 10.81], [10.14, 2.05, 2.0], [3.62, 5.25, 7.13], [11.53, 0.75, 6.99]], "La": [[1.24, 3.38, 6.76], [0.14, 9.28, 6.75], [6.79, 11.58, 1.52], [0.15, 7.97, 0.57], [7.14, 8.33, 3.41], [3.06, 3.95, 10.04], [5.38, 10.79, 5.02], [1.54, 0.07, 1.16], [11.63, 2.18, 10.49], [5.25, 2.45, 7.49], [5.44, 3.24, 1.16], [8.72, 4.91, 1.51], [8.89, 1.87, 7.66], [5.99, 7.45, 7.42], [2.24, 9.08, 3.48], [10.9, 7.18, 3.93], [9.89, 10.7, 2.96], [3.75, 2.23, 4.14], [4.0, 6.77, 1.13], [3.21, 9.16, 9.86], [8.46, 10.21, 6.35], [0.64, 6.44, 9.17], [5.71, 5.17, 4.34]], "N": [[1.18, 7.76, 5.19], [3.27, 9.68, 5.6], [1.35, 11.57, 7.11], [2.04, 5.12, 8.05], [6.6, 8.91, 5.74], [4.03, 6.7, 6.14], [11.22, 1.68, 5.4], [3.71, 11.5, 9.38], [2.01, 0.13, 3.96]], "O": [[4.97, 4.77, 8.2], [9.83, 3.22, 3.28], [10.5, 7.57, 7.7], [5.56, 1.42, 2.82], [2.51, 9.6, 1.06], [10.63, 3.08, 0.71], [8.78, 0.97, 1.97], [4.49, 5.02, 11.55], [3.81, 0.67, 6.35], [5.35, 7.01, 2.97], [0.84, 4.47, 10.71], [11.66, 11.57, 11.39], [11.39, 2.18, 8.11], [8.93, 3.46, 5.96], [10.8, 6.25, 1.74], [8.51, 6.57, 4.17], [10.14, 9.29, 4.93], [2.27, 1.76, 11.41], [8.25, 9.33, 8.75], [11.44, 0.96, 2.52], [1.9, 6.75, 2.24], [9.41, 1.58, 9.99], [1.46, 3.0, 3.67], [8.24, 9.61, 1.55], [7.29, 0.2, 10.92], [7.53, 3.18, 0.01], [5.25, 8.69, 9.05], [4.25, 11.67, 0.51], [6.97, 4.08, 2.77], [8.07, 6.52, 8.63], [11.66, 9.18, 2.5], [7.37, 6.21, 0.31], [5.0, 10.03, 2.71], [10.23, 11.41, 7.56], [4.85, 2.32, 10.64], [4.07, 4.32, 2.91], [1.91, 7.4, 10.85], [7.74, 11.03, 4.07], [4.98, 8.83, 0.12], [11.3, 4.83, 5.31], [7.17, 2.62, 9.0], [3.4, 3.92, 5.9], [10.15, 8.12, 10.45], [7.05, 0.38, 6.96], [5.81, 2.94, 5.38], [1.97, 8.28, 7.96], [2.77, 2.28, 8.32]], "Sr": [[7.33, 8.35, 11.27], [6.68, 4.9, 10.06], [9.69, 10.86, 10.23], [9.2, 5.8, 6.44], [0.76, 4.45, 1.46], [7.63, 2.06, 4.11], [2.17, 5.49, 4.34], [6.17, 10.94, 9.0]]}}, "density": {"method": "The volume that VASP's r²SCAN+rVV10 gave after the learned potential's quench.", "known_error": "It was 4% from the measured density (root mean square) in 45 oxide glasses and dense films.", "g_per_cm3": 5.24}, "thermal_conductivity": {"method": "Calculated by the harmonic theory of Allen and Feldman, in r²SCAN+rVV10 without spin, by our plane-wave PAW DFT code. That relaxed the cell's atoms again at its volume, to 0.003 eV/Å, and found its force constants by perturbation theory, at 500 eV and Γ. They were interpolated to 4×4×4 wavevectors, with the long-ranged forces of the Born charges. A mode's diffusivity sums its couplings to the others by the heat flux, and we gave that sum's delta function a Gaussian's standard deviation of 0.9 meV, which is four spacings of the lower half of the modes. The modes have Bose–Einstein statistics, and the structure is frozen at every temperature. Anharmonicity, the long free paths of sound waves, any electrons' heat and a film's interfaces are left out.", "known_error": "It usually reads low, and it failed its check on films. For about 55 bulk oxide glasses at room temperature, it gave a median 0.8 of the measured value, and 0.65 to 1.1 for eight in ten. About a quarter of those were measured as diffusivities, which we multiplied by our own heat capacities. For 19 oxide and nitride films the median was 0.8 too, but that range was 0.5 to 1.6, and it predicted the changes between one laboratory's films no better than assuming none. In–Zn and In–Ga–Zn oxides read 0.45 to 0.75, and no oxide of Hf or Zr could be checked. Other temperatures are nearly unchecked, and the cold values can be much lower still, as Si₃N₄'s was at 100 K.", "cautions": ["Some of these results are doubtful; see the notes after them."], "at_300_k_w_per_m_k": 0.703, "along_x_y_and_z_at_300_k_w_per_m_k": [0.737, 0.674, 0.699], "by_temperature_w_per_m_k": {"100 K": 0.391, "150 K": 0.52, "200 K": 0.607, "250 K": 0.664, "300 K": 0.703, "400 K": 0.749, "500 K": 0.774, "600 K": 0.789}, "notes_on_the_results": {"cautions": ["In this cell, some interpolated modes away from Γ are imaginary, and are left out."]}}, "dielectric_response": {"method": "Perturbation theory in r²SCAN+rVV10 by our DFT code, on a shifted 2×2×2 mesh, with the ions' part from the harmonic modes at Γ. One soft mode can dominate that part in a cell.", "known_error": "These weren't themselves checked against measurements. In 356 oxide cells both constants were a median 2% above those of a method in VASP, whose static constant erred by about 25% against measured oxides. That one was 1.6 to 1.8 times too high for five of nine films with much La or Zr, and only 0.4 to 0.6 of the four highest measured constants, those of Nb₂O₅, SrTa₂O₆, LaLuO₃ and a bismuth borate.", "electronic_dielectric_constant": 4.06, "static_dielectric_constant": 20.0, "mean_born_charges_e": {"Al": 2.44, "La": 3.93, "N": -2.78, "O": -2.44, "Sr": 2.51}}, "run_times": ["r²SCAN+rVV10 relaxation, perturbation theory with a field and Allen–Feldman sums in our DFT code (99 atoms): 654 s on 16 vCPUs (AMD EPYC)."]}